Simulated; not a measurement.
{"formula": "CrWO4", "space_group": "Cmmm", "property": "band gap", "method": {"name": "HSE06, without phonons or spin–orbit coupling", "program": "dft", "known_error": "In our tests on 44 magnetic insulators of 3d metals, HSE06 missed the measured gap, mostly an edge of absorption, by 0.7 eV on average, and was usually too wide."}, "notes": ["The least direct gap is taken within one spin.", "HSE06's band edges were sought on its k-mesh, at points where the ground state's bands lie at or near their edges, and where its own levels pointed to a narrower gap. So a place that symmetry doesn't fix is usually taken from those bands, and is only rough.", "Spin–orbit coupling, which is left out, may change this gap.", "An atomic sphere holds only a third to three quarters of a 4d or 5d ion's spin.", "Coordinates of k are in the reciprocal axes of the conventional cell.", "The remaining notes are on the crystal's structure and ground state.", "The gap in r²SCAN+U may be too narrow, but a U on Mo or W can also open a gap in a crystal that is really a metal.", "The magnetic orders were compared without spin–orbit coupling, which is strong on W, and can change which is lowest.", "r²SCAN+U can choose the wrong magnetic order, or give one to a crystal that really has none."], "caution": "Some of these results are doubtful; see the notes after them.", "values": {"band_gap_eV": 0.6, "gap_type": "indirect", "valence_top_at": "near k = (0.5, 0.5, 0.29)", "conduction_bottom_at": "Γ", "least_direct_gap_eV": 1.59, "least_direct_gap_at": "near k = (0, 0.5, 0)", "band_gap_with_spin_orbit_eV": null, "sizes_of_the_largest_moments_within_atomic_spheres_μB": {"Cr": 2.5, "W": 0.46}}, "structure": {"cell": {"a": 6.367, "b": 6.479, "c": 3.108}, "sites": [["Cr", "2a", 0, 0, 0], ["W", "2c", 0.5, 0, 0.5], ["O", "4h", 0.1997, 0, 0.5], ["O", "4i", 0, 0.305, 0]], "relaxed_in": "r²SCAN+U (U = 1 eV on Cr and 3 eV on W)", "starting_structure": "a calculated one from the Materials Project"}, "ground_state": {"method": "r²SCAN+U", "program": "dft", "energy_above_hull_meV_per_atom": 0, "band_gap_eV": 0.78, "band_gap_with_spin_orbit_eV": 0.8, "magnetic_order": "ferromagnetic"}, "notes_on_the_results": {"notes": ["Both edges belong to the majority spin.", "HSE06 can hold up moments and open a false gap in a compound of a 4d or 5d metal that is really a metal, as many ruthenates and molybdates are.", "HSE06 with spin–orbit coupling isn't set up here for magnets. The change that the coupling makes in r²SCAN+U would leave a gap of 0.61 eV, but what it does to this partly filled shell there needn't hold in HSE06.", "The remaining notes are on the crystal's structure and ground state.", "Two compounds that might be among its lowest competing phases, W₈O₂₁ (from the Materials Project, space group Pbam, with 116 atoms in its primitive cell) and W₂₅O₇₃ (from the Materials Project, space group P2/c, with 196 atoms in its primitive cell), went uncalculated, so the energy above the hull may be too low.", "An estimate puts this formula's other structure higher. It rests on a stored DFT result in the DFT code's r²SCAN+U.", "A U works against bonds between atoms of Mo or W, and favours moments in their place: in our tests with r²SCAN, it removed the pairs of MoO₂'s measured structure, and took the real La₂Mo₂O₇ from 9 to 67 meV per atom above the hull. Here such atoms have moments and lie near enough to bond, so those moments, the structure and any gap may be false, and the crystal may seem more stable than it is."]}, "run_times": {"this_property": ["HSE06 single point, 2 runs (6 atoms, 128 k-points, spin-polarised): 25 to 29 s each on 16 vCPUs (Intel Xeon).", "PBEsol+U single point, 2 runs (6 atoms, 54 k-points, spin-polarised): 2 to 7 s each on 4 vCPUs.", "PBEsol+U search for the lowest filling of the orbitals (6 atoms, 54 k-points, spin-polarised, light settings): 5 s on 4 vCPUs (AMD EPYC).", "HSE06 single point with band energies (6 atoms, 128 k-points, bands at 3 k-points, spin-polarised): 30 s on 16 vCPUs (AMD EPYC).", "Together these used 23 vCPU-minutes."]}}